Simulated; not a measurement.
{"formula": "BaTiSe3", "space_group": "P6_3/mmc", "property": "phonon-limited electrical resistivity", "method": {"name": "An attempt at harmonic phonons and their coupling to the electrons by linear response in r²SCAN, without spin–orbit coupling", "program": "dft", "known_error": "In our tests, several metals that have been made had an imaginary phonon in PBEsol, and of the 48 that didn't, three had one in r²SCAN."}, "notes": ["The second relaxation and the linear response have no dispersion forces."], "structure": {"cell": {"a": 7.028, "c": 6.008}, "sites": [["Ba", "2c", "1/3", "2/3", 0.25], ["Ti", "2a", 0, 0, 0], ["Se", "6h", 0.8306, 0.6612, 0.25]], "relaxed_in": "r²SCAN+rVV10", "starting_structure": "a calculated one from the Materials Project"}, "values": {"resistivity_300K_microohm_cm": null}, "ground_state": {"method": "r²SCAN+rVV10", "program": "dft", "energy_above_hull_meV_per_atom": 5, "magnetic_order": "none"}, "notes_on_the_results": {"notes": ["No value is given. In r²SCAN it has an imaginary harmonic phonon, of 14.5i meV at Γ. The crystal may distort, or be held by its atoms' own motion, or the functional may be wrong. In that phonon, Ti has 92% of the atoms' mean square displacement. That displacement is 100% along c. Of the mean square motion between Ti and its nearest neighbours (Se), 35% is along the bonds and the rest across them. For the linear response, the crystal was first relaxed again in r²SCAN, where its volume is 2.3% larger."]}, "run_times": {"this_property": ["r²SCAN single point, 2 runs (10 atoms): 7 s (4×4×4 k-mesh) and 17 s (392 k-points) on 4 vCPUs (AMD EPYC).", "r²SCAN relaxation (10 atoms, 162 k-points, 5 steps): 19 s on 4 vCPUs (AMD EPYC).", "r²SCAN DFPT electron–phonon coupling with its ground state, Boltzmann resistivity and Eliashberg equations, stopped early after an imaginary phonon (10 atoms, 6×6×6 k-mesh, 2×2×2 q-mesh): 1.9 min on 60 vCPUs (Intel Xeon).", "Together these used 2.0 vCPU-hours."]}}